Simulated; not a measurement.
{"formula": "Pb2CuUS5", "space_group": "Cmc2_1", "property": "band gap", "method": {"name": "HSE06, without phonons or spin–orbit coupling", "program": "dft", "known_error": "We have no test on such magnets, and in our tests on four magnetic dioxides of actinides HSE06 missed the measured gap by 0.3 eV on average."}, "notes": ["Whether the gap is direct is judged in the zone of the magnetic cell, which is twice as large as the crystal's primitive cell and folds its bands.", "Spin–orbit coupling, which is left out, splits a partly filled f shell, and may change this gap markedly.", "The remaining notes are on the crystal's structure and ground state.", "A partly filled 5f shell has several states in r²SCAN, and a calculation can end in one that is up to 0.1 eV per atom above the lowest, with another gap and another ranking of the magnetic orders.", "The ground state's moments on uranium are the spins alone, without the orbital moments that spin–orbit coupling brings. The real moments on uranium, and their order, may be quite different, or they may vanish.", "r²SCAN puts the filled 5f levels of uranium too high and the empty ones too low, so the real gap may be much wider than r²SCAN's.", "r²SCAN can choose the wrong magnetic order, or give one to a crystal that really has none."], "caution": "The crystal's structure or ground state is in some doubt; see the notes after the results.", "values": {"band_gap_eV": 1.3, "gap_type": "indirect, but nearly direct", "least_direct_gap_eV": 1.32, "band_gap_with_spin_orbit_eV": null}, "structure": {"cell": {"a": 3.981, "b": 17.072, "c": 12.667}, "sites": [["Pb", "4a", 0, 0.0794, 0], ["Pb", "4a", 0, 0.1221, 0.3338], ["Cu", "4a", 0, 0.4325, 0.2356], ["U", "4a", 0, 0.2018, 0.6417], ["S", "4a", 0, 0.0502, 0.6413], ["S", "4a", 0, 0.2872, 0.0042], ["S", "4a", 0, 0.3022, 0.2803], ["S", "4a", 0, 0.3551, 0.6643], ["S", "4a", 0, 0.4961, 0.8879]], "relaxed_in": "r²SCAN", "starting_structure": "a calculated one from the Alexandria database"}, "ground_state": {"method": "r²SCAN", "program": "dft", "energy_above_hull_meV_per_atom": 0, "band_gap_eV": 0.44, "band_gap_with_spin_orbit_eV": 0.33, "magnetic_order": "antiferromagnetic"}, "notes_on_the_results": {"notes": ["HSE06 with spin–orbit coupling isn't set up here for magnets. The change that the coupling makes in r²SCAN would leave a gap of 1.19 eV, but what it does to this partly filled shell there needn't hold in HSE06.", "The remaining notes are on the crystal's structure and ground state.", "The ground state's band edges weren't searched for again with spin–orbit coupling, so its gap with that may be too wide."]}, "run_times": {"this_property": ["HSE06 single point with band energies, 2 runs (36 atoms, 8 k-points, bands at 4 k-points, spin-polarised): 14 to 44 min each on 32 vCPUs (AMD EPYC).", "PBEsol+U single point (36 atoms, 4 k-points, spin-polarised): 4.2 min on 16 vCPUs (Intel Xeon).", "PBEsol+U single point (36 atoms, 4 k-points, spin-polarised): 3.0 min on 4 vCPUs (Intel Xeon).", "PBEsol+U search for the lowest filling of the orbitals (36 atoms, 4 k-points, spin-polarised, light settings): 2.3 min on 4 vCPUs (AMD EPYC).", "Together these used 32 vCPU-hours."]}}